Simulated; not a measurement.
{"formula": "FeZr6N4", "space_group": "Cmcm", "property": "relaxed structure and formation energy", "method": {"name": "r²SCAN", "program": "dft", "known_error": "On magnetic metals in our tests, it missed measured formation enthalpies by 0.08 eV per atom and volumes by 2% on average. Its competing phases and elements may have used any of our builds. Put on one zero, their energies agreed within 0.13 meV per atom in nine of ten, but about one magnetic run in fifty ended in another state."}, "notes": ["A learned potential took the relaxation's first steps, and DFT finished it. No distortion of lower symmetry was looked for, except any that an order of spins or orbitals brings, so the crystal may be unstable against one.", "The hull is built from a list of measured and predicted phases of these elements, in the same method. Most of those were relaxed by a learned potential and then loosely by DFT, which in a few left the potential's cell as it was.", "In our tests the cohesive energies of 22 transition metals missed by 0.4 eV per atom on average, and a compound carries its elements' errors in proportion.", "The states at the Fermi level are averaged over about 0.1 eV.", "A label such as Zr1 counts that element's sites, in the structure's order.", "Our list of phases has no other structure of this formula, so none was compared.", "r²SCAN can give a metal moments that are too large, or that the real one lacks, and can choose the wrong order."], "structure": {"cell": {"a": 3.275, "b": 10.957, "c": 17.116}, "sites": [["Fe", "4c", 0, 0.163, 0.25], ["Zr", "4a", 0, 0, 0], ["Zr", "4c", 0, 0.8407, 0.25], ["Zr", "8f", 0, 0.2741, 0.0819], ["Zr", "8f", 0, 0.4572, 0.6553], ["N", "8f", 0, 0.094, 0.6197], ["N", "8f", 0, 0.362, 0.5385]], "relaxed_in": "r²SCAN", "before_relaxation": {"source": "a guess, made by putting other elements into a known structure and scaling its cell", "space_group": "Cmcm", "cell": {"a": 3.257, "b": 11.038, "c": 17.195}, "sites": [["Fe", "4c", 0, 0.163, 0.25], ["Zr", "4a", 0, 0, 0], ["Zr", "4c", 0, 0.8433, 0.25], ["Zr", "8f", 0, 0.2764, 0.0808], ["Zr", "8f", 0, 0.457, 0.6532], ["N", "8f", 0, 0.0923, 0.6216], ["N", "8f", 0, 0.3616, 0.5395]]}}, "values": {"formation_energy_eV_per_atom": -1.453, "energy_above_hull_meV_per_atom": 26, "cohesive_energy_eV_per_atom": 6.72, "band_gap_eV": 0.0, "states_at_fermi_level_per_eV_per_atom": 0.38, "unenhanced_sommerfeld_coefficient_mJ_per_K2_per_mol_of_atoms": 0.89, "density_g_per_cm3": 7.13, "volume_Å3_per_atom": 13.96, "magnetic_order": "antiferromagnetic", "kind_of_order_is_decided_in_this_method": true, "net_moment_μB_per_formula_unit": 0.0, "dimensions_of_bonding": 3, "is_polar": false, "nearest_neighbours_Å": {"Zr–N": 2.26, "Fe–Zr": 2.54}, "neighbours": {"Fe": "8 Zr (2 at 2.54, 4 at 2.65 and 2 at 3.12 Å)", "Zr1": "6 N (2 at 2.29 and 4 at 2.32 Å) and 12 Zr (4 at 3.16, 6 at 3.28 and 2 at 3.31 Å) [ZrN₆ octahedron]", "Zr2": "2 N at 2.34 Å, 2 Fe at 2.54 Å and 10 Zr (4 at 3.20, 2 at 3.28 and 4 at 3.39 Å)", "Zr3": "5 N (1 at 2.27, 2 at 2.28 and 2 at 2.34 Å), 1 Fe at 3.12 Å and 12 Zr at 3.20 to 3.39 Å", "Zr4": "3 N (1 at 2.26 and 2 at 2.30 Å), 2 Fe at 2.65 Å and 10 Zr at 3.16 to 3.28 Å", "N1 and N2": "6 Zr at 2.26 to 2.34 Å"}, "shortest_distances_of_other_pairs_Å": {"Fe–Fe": 3.28}, "lowest_mixture_of_other_formulas": [{"formula": "ZrN", "space_group": "P6_3/mmc", "share_of_atoms": 0.455, "formation_energy_eV_per_atom": -1.953, "structure_is_from": "our own calculations"}, {"formula": "Zr2N", "space_group": "P4_2/mnm", "share_of_atoms": 0.409, "formation_energy_eV_per_atom": -1.38, "structure_is_from": "the Materials Project"}, {"formula": "ZrFe2", "space_group": "Fd-3m", "share_of_atoms": 0.136, "formation_energy_eV_per_atom": -0.199, "structure_is_from": "the Materials Project"}], "energy_above_that_mixture_meV_per_atom": 26}, "notes_on_the_results": {"notes": ["Through its 2 to 6 N, each Zr shares edges with 0 to 12 Zr, and corners with 6 to 10 Zr (Zr–N–Zr 87 to 178°). That count leaves out Fe.", "The formation energy is relative to ferromagnetic bcc Fe, ω-Zr (lower in r²SCAN than its usual form) and N₂ molecules.", "The ZrN in the mixture lies 16 meV per atom below a measured form, which is in space group Fm-3m (COD 1538058)."]}, "run_times": {"relaxation_and_ground_state": ["The learned potential PET-OMat, first guess at the structure, which DFT may not use (22 atoms): 12 s on 4 vCPUs (AMD EPYC).", "r²SCAN single point (22 atoms, 40 k-points, spin-polarised): 60 s on 4 vCPUs (Intel Xeon).", "r²SCAN single point, 17 runs: from 9 s (22 atoms, 160 k-points, light settings) to 2.1 min (88 atoms, 40 k-points, spin-polarised, light settings) on 16 vCPUs, summing to 14 min.", "r²SCAN relaxation, 3 runs (spin-polarised): from 39 s (22 atoms, 160 k-points, 6 steps) to 1.7 min (22 atoms, 300 k-points, 4 steps) on 16 vCPUs, summing to 3.5 min.", "r²SCAN single point with band energies (44 atoms, 192 k-points, bands at 108 k-points, spin-polarised): 3.3 min on 16 vCPUs (AMD EPYC).", "Together these used 5.6 vCPU-hours."]}}